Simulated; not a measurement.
{"material": "R-3m YOF(0001) on Fm-3m NiSi₂(111)", "what": "A dielectric film's permittivity, and the inverse capacitance of its ideal interface, calculated in r²SCAN+rVV10", "check_against_measurements": "The interface capacitance from this method failed its check against measurements, so it is only an ideal, abrupt interface's and shouldn't be taken for a real device's. On six measured capacitors it did worse than guessing, being about 60 m²/F too low for two of amorphous Al₂O₃, for which sapphire stood in, and from 7 too low to 9 too high for the others. The permittivities were far better than guessing, but also missed the bars that were set beforehand: the static one through a few crystals with soft modes, and the electronic one narrowly.", "cell": {"method": "Both lattices are from r²SCAN+rVV10 in VASP, and the electrode is strained to fit the film. This is the pair's smallest fit, whose faces needn't be those that would grow. The learned potential PET-MAD, with D3's dispersion, relaxed 32 placings and chose the endings and how the two lie. r²SCAN+rVV10 in our DFT code then relaxed the stack to 0.01 eV/Å, within any symmetry that it nearly had, and with the electrode's last 3 Å held where that potential left it. The DFT runs have no spin. It wasn't searched for unstable modes, and nothing tests whether the two would react.", "film": {"bulk_lattice_lengths_A": [3.786, 3.786, 18.832], "atoms": 24, "thickness_between_outer_atoms_A": 23.7, "plane_at_the_interface_before_relaxing": "1 F"}, "electrode": {"bulk_lattice_lengths_A": [5.375, 5.375, 5.375], "atoms": 12, "thickness_between_outer_atoms_A": 10.7, "plane_at_the_interface_before_relaxing": "1 Si", "strain_in_the_plane": "−0.4% and −0.4%"}, "shortest_distance_across": "2.73 Å, from the electrode's Si to the film's F"}, "definitions": "The permittivity is along the film's normal. For a film of thickness t, 1/C per area is t/(ε ε₀) plus this one interface's inverse capacitance, and a capacitor's other interface adds its own. t counts from where the film would begin if all its atoms had the density of its middle, and each Å by which that plane is moved into the film adds 11.29/ε m²/F. A negative value only means that the film acts thinner than t. The added oxide thickness is the same quantity in Å of SiO₂. The electrode's imperfect screening is included. A small part of that, the Fermi level's rise within its bands, was worked out from its levels outside the program. Here t counts from 2.02 Å above the electrode's highest atom. Our DFT code's own output counts t from the input's dielectric_boundary, midway between the two sides, and lacks that small part, so it prints another value.", "with_relaxed_ions": {"method": "r²SCAN+rVV10, on 8×8 k-points with 0.15 eV of Gaussian smearing. A charged sheet over the film draws in 3×10¹² electrons per cm², and the values come from a straight line through the potential's change in the film. The ions relax in its field, at 0 K, with the film free along its normal and in shear but clamped in its plane. Constant forces cancel those that the first relaxation left.", "program": "Our DFT code (PAW, 500 eV)", "known_error": "The permittivity was a median of 4% from measurements at room temperature, on 39 crystals, but four of the five measured above 30 came out 18 to 110% too high. The inverse capacitance failed its check, and in trials on about 40 stacks a thicker film, a tighter relaxation or an electrode's finer k-mesh moved it by up to 0.8 m²/F, but for one that then fell into another structure.", "warnings": ["Some of these results are doubtful; see the notes after them."], "errors_from_the_lines_bend_and_any_leak_alone": {"permittivity": 0.8, "inverse_capacitance_m2_per_F": 1.0}, "static_permittivity": 11.3, "inverse_interface_capacitance_m2_per_F": 1.2, "added_oxide_thickness_A": 0.4, "notes_on_the_results": {"warnings": ["The gate stack's results may be inaccurate because the permittivity varies by 7.4% near the middle of the film. Use a thicker film of one material.", "Relaxing the ions changes the inverse capacitance by 5 m²/F. So large a step can come from a soft shift of the whole film, which depends on this cell's own bonding."]}}, "with_frozen_ions": {"method": "r²SCAN+rVV10, on 8×8 k-points with 0.15 eV of Gaussian smearing. A charged sheet over the film draws in 3×10¹² electrons per cm², and the values come from a straight line through the potential's change in the film. The ions are frozen.", "program": "Our DFT code (PAW, 500 eV)", "known_error": "The permittivity was 5% too high on average, against 36 measured crystals. This inverse capacitance wasn't compared with measurements. A k-mesh twice as fine moved it by up to 0.3 m²/F on ten electrodes. VASP repeated it within 0.5 on five of the six stacks that had a value in both codes.", "warnings": ["Some of these results are doubtful; see the notes after them."], "why_null": "The inverse capacitance's own estimated error is 1.7 m²/F.", "errors_from_the_lines_bend_and_any_leak_alone": {"permittivity": 0.1, "inverse_capacitance_m2_per_F": 2.0}, "electronic_permittivity": 3.11, "inverse_interface_capacitance_m2_per_F": null, "added_oxide_thickness_A": null, "notes_on_the_results": {"warnings": ["The gate stack's results may be inaccurate because the permittivity varies by 3.5% near the middle of the film. Use a thicker film of one material."]}}, "bulk_crystal": {"method": "The dielectric response of the film's bulk crystal in r²SCAN+rVV10, along the film's normal, at 0 K and in a fixed cell", "program": "our DFT code", "known_error": "Against measurements, the electronic value was 5% too high on average (41 crystals). The static one was a median of 5% off (43), but up to 60% too high where a mode is soft, and over three times too high in rutile.", "pressure_at_this_lattice_GPa": 0.0, "static_permittivity": 11.3, "electronic_permittivity": 3.11}, "structure": {"about": "As relaxed above. The first 24 atoms are the film's.", "cell_in_the_plane_A": [[3.786, 0.0], [-1.893, 3.279]], "symbols": "F Y O O Y F F Y O O Y F F Y O O Y F F Y O O Y F Si Ni Si Si Ni Si Si Ni Si Si Ni Si", "positions_A": "0.00 2.18 43.18; -1.89 3.27 42.12; 1.90 1.09 41.56; 0.00 -0.01 39.87; 1.90 1.09 39.31; 0.00 2.18 38.27; 1.90 1.09 36.90; 0.00 2.18 35.86; 0.00 -0.01 35.30; 0.00 2.18 33.59; -1.89 3.27 33.03; 1.90 1.09 31.99; 1.90 3.27 30.63; 1.90 1.09 29.58; 0.00 2.18 29.03; 1.90 1.09 27.31; 0.00 2.18 26.76; 0.00 -0.01 25.71; 0.00 2.18 24.35; -1.89 3.27 23.31; 1.90 1.09 22.74; -1.89 3.27 21.06; 1.90 1.09 20.50; 0.00 2.18 19.47; -1.89 3.27 6.00; 1.90 1.09 6.77; 0.00 2.18 7.49; 1.90 1.09 9.05; 0.00 2.18 9.84; -1.89 3.27 10.63; 0.00 2.18 12.17; -1.89 3.27 12.96; 1.90 1.09 13.75; -1.89 3.27 15.31; 1.90 1.09 16.05; 0.00 2.18 16.74"}, "run_times": ["structure search with the learned potential PET-MAD and D3 (36 atoms): 63 s on 16 vCPUs (Intel Xeon).", "r²SCAN+rVV10 relaxation of the stack in our DFT code (36 atoms): 99 s on 16 vCPUs (AMD EPYC).", "r²SCAN+rVV10 gating of the stack with frozen ions in our DFT code (36 atoms): 57 s on 16 vCPUs (AMD EPYC).", "r²SCAN+rVV10 gating of the stack with relaxed ions in our DFT code (36 atoms): 238 s on 16 vCPUs (AMD EPYC).", "r²SCAN+rVV10 dielectric response of the bulk crystal in our DFT code (6 atoms): 47 s on 16 vCPUs (AMD EPYC)."]}